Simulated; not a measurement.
{"formula": "Mg3FeRh4", "space_group": "Pmmm", "property": "orbital make-up of the electronic states", "method": {"name": "r²SCAN, with Löwdin's projections of the states", "program": "our DFT code", "known_error": "In our tests on 61 crystals, our DFT code and VASP agreed within 0.05 eV on a centre and 1 point on a share nine times in ten, but another choice of orbitals often changes a share by 10 to 60% of itself, and typically moves a centre by 0.1 eV, or by 0.3 for an early metal's d and 0.7 for a metal's p."}, "notes": ["Our DFT code projects the states on free atoms' orbitals, made orthogonal by Löwdin's method, and our own script averages over energy, so counts and shares are approximate.", "A shell's centre is the mean energy of the middle 80% of its filled states, over all its element's atoms, and its marks are the means around their 10% and 90% points. Its count includes its share of the bonds, so a formally empty shell has one too.", "Energies are from the Fermi level, and states are counted down to −12 eV. A shell may have gaps between its marks, so its centre is a mean and needn't be a level. Weight in a distant band can pull a mark far out, and the centre too.", "Densities of states are of both spins, and are converged to about 5%, except beside narrow peaks and in dips. Those at the Fermi level are averaged over about 0.1 eV, so beside a steep edge they take in its tail.", "The rest of the states lies in shells that aren't named, such as most elements' outer s, or in no orbital, as between the atoms. Most metals' empty p shells aren't projected on, so their neighbours' counts and shares take in part of that weight.", "The remaining notes are on the crystal's structure and ground state.", "r²SCAN puts the magnetic metals Cr, Fe and Co too low in energy beside many of their compounds, so one that has been made can seem unstable, most of all where that element is among its competing phases.", "r²SCAN can give a metal moments that are too large, or that the real one lacks, and can choose the wrong order."], "structure": {"cell": {"a": 3.059, "b": 4.332, "c": 8.66}, "sites": [["Mg", "1a", 0, 0, 0], ["Mg", "2r", 0, 0.5, 0.2503], ["Fe", "1c", 0, 0, 0.5], ["Rh", "1f", 0.5, 0.5, 0], ["Rh", "1h", 0.5, 0.5, 0.5], ["Rh", "2s", 0.5, 0, 0.2637]], "relaxed_in": "r²SCAN", "starting_structure": "a calculated one from the Alexandria database"}, "values": {"filled_shells": {"Fe 3d": {"electrons_per_atom": 6.4, "centre_eV": -3.65, "lower_mark_eV": -5.0, "upper_mark_eV": -1.2}, "Rh 4d": {"electrons_per_atom": 8.7, "centre_eV": -2.03, "lower_mark_eV": -3.9, "upper_mark_eV": -0.7}}, "states_at_the_fermi_level_per_eV_per_atom": 0.33, "mean_states_per_eV_per_atom_in_ranges_from_the_fermi_level": {"−1.5 to 0 eV": 1.29, "−0.3 to 0 eV": 0.51, "0 to 0.3 eV": 0.3, "0 to 1.5 eV": 0.4}, "shares_at_the_fermi_level_percent": {"Rh 4d": 52, "Fe 3d": 10, "the rest": 38}, "states_at_the_fermi_level_per_eV_per_atom_of_its_element": {"Fe 3d": 0.26, "Rh 4d": 0.34}}, "ground_state": {"method": "r²SCAN", "program": "our DFT code", "energy_above_hull_meV_per_atom": 6, "magnetic_order": "antiferromagnetic"}, "notes_on_the_results": {"notes": ["Within 1.5 eV of the Fermi level the density of states, per eV and atom and averaged over about 0.1 eV, is highest (1.79) at −1.20 eV. Within 1.5 eV of the Fermi level it is lowest (0.29) at +0.30 eV."]}, "run_times": {"this_property": ["Our DFT code, r²SCAN single point with density of states (16 atoms, 288 k-points, 1,260-point k-mesh for the density of states, spin-polarised): 74 s on 16 vCPUs (AMD EPYC)."]}}